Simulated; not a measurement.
{"formula": "In5SnSb3Te", "space_group": "P1", "property": "Seebeck coefficient against doping and temperature", "of": {"carriers": "holes"}, "method": {"name": "Boltzmann equation at a constant relaxation time, on r²SCAN's bands with spin–orbit coupling and without rVV10", "program": "The DFT code and BoltzTraP2 26.3.1", "known_error": "In our tests on six undoped semimetals at 300 K, it had the wrong sign in four, and missed the measured coefficients by 9 to 177 μV/K. In later tests with the DFT code on ScAs and WSi₂, whose bands overlap by over 1 eV, it had the right signs, and missed their small coefficients by up to 7 μV/K. In our tests on 18 doped crystals with gaps under 1 eV in r²SCAN, it missed 76 measured coefficients by 24 μV/K in the median, and nine in ten by under 100."}, "notes": ["BoltzTraP2 interpolated the bands from 518 k-points that symmetry leaves distinct, and misses further points near the edges by about 7 meV.", "The undoped values hang on the gap, and the coefficient above all on the assumption that electrons and holes have the same relaxation time.", "Each mass is that of one parabolic band with as many holes and the same conductivity or Seebeck coefficient. Those are of the holes alone, and count the undoped crystal's own among them.", "The values without an axis are for grains of all orientations side by side. In so low a symmetry the axes are the conductivity's principal ones, which are found anew at each doping and temperature.", "While one sign of carrier conducts, the coefficient depends on how the relaxation time changes with energy, and not on its length. The second set of values has scattering in proportion to the density of states, which in doped crystals missed measurements by more, nearly always falling short, and sometimes had the wrong sign.", "Doping only moves the Fermi level in the static crystal's bands, which is crude at 10²¹ per cm³. Phonon drag and polarons are left out, and whether the crystal can be so doped or so heated isn't calculated.", "The remaining notes are on the crystal's structure and ground state.", "Without spin–orbit coupling, a narrow gap in r²SCAN+rVV10 of a compound of Sb, Te, Hg or Tl can be too wide as well as too narrow."], "caution": "Some of these results are doubtful; see the notes after them.", "values": {"net_doping_per_cm3": [1e+18, 1e+19, 1e+20, 1e+21], "seebeck_coefficient_microvolt_per_K": {"300 K": [-6, 200, 83, 27], "600 K": [-44, 140, 149, 53], "900 K": [-62, 49, 189, 76]}, "seebeck_coefficient_with_scattering_by_density_of_states_microvolt_per_K": {"300 K": [-98, -185, 32, -2], "600 K": [-48, -109, -89, 1], "900 K": [-29, -62, -141, -1]}, "seebeck_coefficient_by_axis_microvolt_per_K": {"best conducting": {"300 K": [11, 197, 80, 28], "600 K": [-38, 148, 145, 54], "900 K": [-55, 58, 187, 77]}, "second": {"300 K": [-6, 200, 83, 29], "600 K": [-44, 141, 150, 55], "900 K": [-62, 50, 192, 78]}, "third": {"300 K": [-26, 204, 85, 26], "600 K": [-50, 131, 152, 49], "900 K": [-70, 39, 190, 71]}}, "conductivity_over_relaxation_time_1e18_per_ohm_m_s": {"300 K": [0.3, 0.7, 6.2, 45], "600 K": [0.99, 1.0, 5.9, 44], "900 K": [1.9, 1.7, 5.7, 41]}, "conductivity_over_relaxation_time_by_axis_1e18_per_ohm_m_s": {"best conducting": {"300 K": [0.32, 0.82, 6.9, 48], "600 K": [1.0, 1.1, 6.5, 47], "900 K": [2.0, 1.8, 6.2, 44]}, "second": {"300 K": [0.3, 0.69, 6.1, 47], "600 K": [0.98, 0.99, 5.9, 45], "900 K": [1.9, 1.7, 5.7, 43]}, "third": {"300 K": [0.28, 0.57, 5.5, 42], "600 K": [0.95, 0.91, 5.3, 40], "900 K": [1.8, 1.6, 5.2, 37]}}, "undoped_seebeck_coefficient_microvolt_per_K": {"300 K": -75, "600 K": -62, "900 K": -73}, "undoped_seebeck_coefficient_with_scattering_by_density_of_states_microvolt_per_K": {"300 K": -63, "600 K": -37, "900 K": -25}, "undoped_seebeck_coefficient_by_axis_microvolt_per_K": {"best conducting": {"300 K": -70, "600 K": -58, "900 K": -67}, "second": {"300 K": -75, "600 K": -63, "900 K": -73}, "third": {"300 K": -81, "600 K": -66, "900 K": -80}}, "undoped_conductivity_over_relaxation_time_1e18_per_ohm_m_s": {"300 K": 0.41, "600 K": 1.1, "900 K": 2.0}, "undoped_conductivity_over_relaxation_time_by_axis_1e18_per_ohm_m_s": {"best conducting": {"300 K": 0.42, "600 K": 1.1, "900 K": 2.0}, "second": {"300 K": 0.4, "600 K": 1.1, "900 K": 2.0}, "third": {"300 K": 0.4, "600 K": 1.1, "900 K": 1.9}}, "undoped_carriers_of_each_sign_per_cm3": {"300 K": 4.1e+17, "600 K": 1.6e+18, "900 K": 4.4e+18}, "fermi_level_below_the_valence_band_top_eV": {"300 K": [-0.06, 0.0, 0.12, 0.44], "600 K": [-0.14, -0.06, 0.1, 0.43], "900 K": [-0.2, -0.13, 0.06, 0.41]}, "conductivity_mass_in_electron_masses": {"300 K": [0.43, 0.43, 0.46, 0.62], "600 K": [0.45, 0.46, 0.48, 0.64], "900 K": [0.49, 0.49, 0.51, 0.68]}, "seebeck_mass_in_electron_masses": {"300 K": [0.58, 0.58, 0.62, 0.92], "600 K": [0.62, 0.62, 0.67, 0.9], "900 K": [0.68, 0.68, 0.71, 0.87]}, "highest_power_factor_over_relaxation_time_1e10_W_per_m_K2_s": {"300 K": 4.3, "600 K": 14, "900 K": 27}, "doping_at_that_power_factor_per_cm3": {"300 K": 5e+19, "600 K": 3e+20, "900 K": 4e+20}, "seebeck_coefficient_at_that_power_factor_microvolt_per_K": {"300 K": 114, "600 K": 93, "900 K": 116}, "with_a_coefficient_of_at_least_100_microvolt_per_K": {"highest_power_factor_over_relaxation_time_1e10_W_per_m_K2_s": {"600 K": 14}, "doping_at_that_power_factor_per_cm3": {"600 K": 3e+20}, "seebeck_coefficient_at_that_power_factor_microvolt_per_K": {"600 K": 100}}, "gap_of_these_bands_eV": 0.02}, "structure": {"cell": {"a": 6.549, "b": 8.034, "c": 8.017, "alpha": 80.25, "beta": 65.87, "gamma": 65.92}, "sites": [["In", "1a", 0, 0, 0], ["In", "1a", 0.1793, 0.4049, 0.201], ["In", "1a", 0.3926, 0.8074, 0.385], ["In", "1a", 0.602, 0.1951, 0.5753], ["In", "1a", 0.7985, 0.6151, 0.7836], ["Sn", "1a", 0.0499, 0.1037, 0.2897], ["Sb", "1a", 0.2497, 0.5044, 0.49], ["Sb", "1a", 0.4368, 0.9036, 0.6896], ["Sb", "1a", 0.8452, 0.704, 0.0877], ["Te", "1a", 0.642, 0.3071, 0.8876]], "relaxed_in": "r²SCAN+rVV10", "starting_structure": "a calculated one from the Materials Project"}, "ground_state": {"method": "r²SCAN+rVV10", "program": "dft", "energy_above_hull_meV_per_atom": 10, "magnetic_order": "none"}, "notes_on_the_results": {"notes": ["The undoped crystal's own electrons and holes change the coefficient by 10 μV/K or more up to 10¹⁹ per cm³ at 300 K, up to 10¹⁹ at 600 K and up to 10²⁰ at 900 K, and the second set's often at heavier doping and lower temperature too. Those values, of which some even have their sign reversed, hang on the gap, and on giving electrons and holes the same relaxation time. r²SCAN usually makes a gap too narrow. HSE06 gives these bands a gap of 0.12 eV.", "The bands have a gap of 0.02 eV, against a gap of 0.09 eV without spin–orbit coupling. A narrow gap or an overlap can change much with the method, and these results with it.", "Within 0.3 eV of their top, the valence bands have maxima at Γ (one valley) and at Γ (one valley, 0.08 eV lower).", "The highest power factor is sought among the dopings of 10¹⁷ to 10²¹ per cm³ that give the coefficient the carriers' own sign, and leave the Fermi level within 0.5 eV of the gap. At 600 K its coefficient is under 100 μV/K in size, so the carriers' own conduction of heat would leave a poor thermoelectric."]}, "run_times": {"this_property": ["r²SCAN single point, 2 runs (10 atoms): 16 s (36 k-points) and 2.7 min (288 k-points) on 4 vCPUs (Intel Xeon).", "r²SCAN single point with band energies, 3 runs (10 atoms, 150 k-points): from 38 s (bands at 7 k-points) to 1.9 min (bands at 324 k-points) on 4 vCPUs, summing to 3.5 min.", "r²SCAN+SOC single point with band energies, 3 runs (10 atoms, 175 k-points): from 2.3 min (bands at 74 k-points) to 4.1 min (bands at 263 k-points) on 16 vCPUs (AMD EPYC), summing to 10 min.", "BoltzTraP2, band interpolation and Boltzmann transport (10 atoms, 8 bands, 518 irreducible k-points): 7 s on 4 vCPUs (AMD EPYC).", "BoltzTraP2, band interpolation and search for valleys (10 atoms, 8 bands, 518 irreducible k-points): 5 s on 4 vCPUs (AMD EPYC).", "Together these used 3.2 vCPU-hours."]}}